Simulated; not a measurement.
{"formula": "Gd4GaSbS9", "space_group": "Aea2", "property": "relaxed structure and ground state", "method": {"name": "LDA", "program": "dft", "in_general": "The crystal is relaxed with density functional theory in a plane-wave PAW code, using LDA, the local density approximation, with spin. DFT starts from a learned potential's guess (PET-MAD or PET-OMat) where that lies near the starting structure, and from the starting structure too where the guess goes far. A few collinear magnetic orders are tried wherever a moment survives, and the relaxation keeps the starting symmetry unless such an order lowers it. All this is at 0 K, for perfectly ordered crystals, without zero-point energy, spin–orbit coupling, a Hubbard U or long-range dispersion forces.", "caveats": ["Its PAW files were made for PBE, and in tests two programs' LDA formation energies typically differed by 0.01 eV per atom, and by 0.02 in oxides."]}, "structure": {"cell": {"a": 13.317, "b": 13.562, "c": 13.846}, "sites": [["Gd", "8b", 0.1017, 0.1741, 0], ["Gd", "8b", 0.1029, 0.109, 0.4497], ["Gd", "8b", 0.1824, 0.1665, 0.7182], ["Gd", "8b", 0.1837, 0.3912, 0.491], ["Ga", "8b", 0.0918, 0.3953, 0.2278], ["Sb", "8b", 0.1131, 0.416, 0.7598], ["S", "4a", 0, 0, 0.0068], ["S", "4a", 0, 0, 0.6326], ["S", "8b", 0.008, 0.1981, 0.8226], ["S", "8b", 0.0666, 0.2524, 0.5775], ["S", "8b", 0.0819, 0.095, 0.2507], ["S", "8b", 0.1009, 0.4063, 0.9372], ["S", "8b", 0.1917, 0.3023, 0.1319], ["S", "8b", 0.1983, 0.4898, 0.3168], ["S", "8b", 0.2434, 0.2346, 0.3845], ["S", "8b", 0.248, 0.0572, 0.0715]], "relaxed_in": "LDA", "starting_structure": "a measured one from the Crystallography Open Database", "before_relaxation": {"space_group": "Aea2", "cell": {"a": 13.573, "b": 13.896, "c": 14.098}, "sites": [["Gd", "8b", 0.101, 0.172, 0], ["Gd", "8b", 0.1039, 0.1115, 0.4466], ["Gd", "8b", 0.1817, 0.1657, 0.7164], ["Gd", "8b", 0.1859, 0.3907, 0.4893], ["Ga", "8b", 0.0923, 0.3948, 0.2267], ["Sb", "8b", 0.1127, 0.4204, 0.7597], ["S", "4a", 0, 0, 0.0077], ["S", "4a", 0, 0, 0.6365], ["S", "8b", 0.0072, 0.1948, 0.8212], ["S", "8b", 0.0677, 0.253, 0.5746], ["S", "8b", 0.0815, 0.0936, 0.2481], ["S", "8b", 0.0994, 0.41, 0.9325], ["S", "8b", 0.19, 0.3021, 0.1313], ["S", "8b", 0.1973, 0.4885, 0.314], ["S", "8b", 0.2459, 0.2342, 0.3832], ["S", "8b", 0.249, 0.0572, 0.0691]]}}, "values": {"volume_Å3_per_atom": 20.84, "density_g_per_cm3": 5.89, "formation_energy_eV_per_atom": -1.652, "band_gap_eV": 1.58, "least_direct_gap_eV": 1.6, "magnetic_order": "ferrimagnetic", "net_spin_moment_μB_per_formula_unit": 0.0, "largest_atomic_spin_moment_μB": 6.86}, "measured": ["Measured at an unlisted temperature: a = 13.573 Å, b = 13.896 Å and c = 14.098 Å (Chen et al., Journal of the American Chemical Society, 2011; COD 4105841). The relaxed volume is 6.0% smaller. In the measured cell, the relaxed fractional coordinates put every atom within 0.08 Å of its measured place."], "notes_on_the_results": {"notes": ["Relaxed Gd₄GaSbS₉: space group Aea2, 60 atoms in the primitive cell, 20.84 Å³ per atom, 5.89 g/cm³", "Neighbours: Gd1 has 7 S (6 at 2.68 to 2.79 and 1 at 3.27 Å) [1 more S at 3.64 Å]. Gd2 and Gd3 have 8 S (6 at 2.67 to 2.78 and 2 at 3.24 to 3.52 Å) [more S from 3.61 Å]. Gd4 has 7 S at 2.65 to 2.97 Å [1 more S at 3.66 Å]. Ga has 4 S (2 at 2.26, 1 at 2.27 and 1 at 2.29 Å) [GaS₄ tetrahedron, angles 105 to 112°]. Sb has 4 S (2 at 2.47, 1 at 2.60 and 1 at 2.82 Å) [SbS₄, all to one side, with angles of 78 to 157°]. S1 has 4 Gd (2 at 2.72 and 2 at 2.87 Å). S2 has 2 Ga at 2.29 Å (110° apart) and 4 Gd (2 at 3.24 and 2 at 3.52 Å). S3 has 1 Ga at 2.26 Å and 3 Gd (2 at 2.77 and 1 at 3.48 Å). S4, S9 and S10 have 4 Gd at 2.65 to 2.74 Å. S5 has 2 Sb at 2.47 and 2.60 Å and 2 Gd at 2.78 and 3.32 Å. S6 has 1 Sb at 2.47 Å and 4 Gd at 2.73 to 3.27 Å. S7 has 1 Ga at 2.26 Å and 3 Gd (1 at 2.76, 1 at 2.79 and 1 at 2.83 Å). S8 has 1 Ga at 2.27 Å, 2 Gd at 2.76 and 2.77 Å and 1 Sb at 2.82 Å. The shortest Gd–Sb distance is 3.55 Å, Ga–Ga 3.75 Å, Gd–Ga 3.75 Å, Sb–Sb 3.78 Å, Gd–Gd 3.91 Å and Ga–Sb 3.96 Å.", "Formation energy: −1.652 eV per atom, from hcp Gd (space group P6_3/mmc, antiferromagnetic in LDA, unlike the real metal), α-Ga (space group Cmce), rhombohedral Sb (space group R-3m) and orthorhombic S₈ (space group Fddd).", "Magnetism: ferrimagnetic, with no net moment. Its opposed Gd moments are equal, as in an antiferromagnet, and it counts as ferrimagnetic only because no symmetry relates their sites. Spins are opposed in half of the Gd1–Gd4 pairs at 3.91 Å and in all of the Gd2–Gd3 pairs at 3.94 Å. The pairs that S bridges at over 140° are Gd–S–Gd at 5.17 to 6.63 Å (141 to 176°), 47% opposed. The moments within atomic spheres, whose radii are about 0.4 of each atom's shortest bond and so grow with it, are Gd1 6.86 and −6.86; Gd2 ±6.86; Gd3 ±6.86; Gd4 6.86 and −6.85 μB.", "No state is clearly lower than this one, of those found from 69 collinear starts. On the structure relaxed from parallel spins, rougher runs with fewer k-points give the states these energies in meV per Gd, by the share of pairs that are opposed: all of Gd1–Gd4 at 3.91 Å, all of Gd2–Gd3 at 3.94 Å, none of Gd3–Gd4 at 5.17 Å, all at 5.20 Å and all of Gd1–Gd3 at 5.30 Å, −4.8; all of Gd1–Gd4 at 3.91 Å, all of Gd2–Gd3 at 3.94 Å, all of Gd3–Gd4 at 5.17 Å, none at 5.20 Å and all of Gd1–Gd3 at 5.30 Å, −4.6; none of Gd1–Gd4 at 3.91 Å, all of Gd2–Gd3 at 3.94 Å, all of Gd3–Gd4 at 5.17 Å, none at 5.20 Å and none of Gd1–Gd3 at 5.30 Å, −4.5; this order (half of Gd1–Gd4 at 3.91 Å, all of Gd2–Gd3 at 3.94 Å, 3/4 of Gd3–Gd4 at 5.17 Å, 3/4 at 5.20 Å and 1/4 of Gd1–Gd3 at 5.30 Å), −4.4; parallel, 0. With the full k-points, and relaxed only where that promised a gain, this state lies 4.4 meV per Gd below parallel spins. Relaxing this order promised next to no gain, so its structure is the one to which the parallel start relaxed. The list leaves out further states, from −4.4 up.", "Band gap (LDA): 1.58 eV, indirect, from a point near k = (0.33, 0, 0) to the zone-boundary point k = (0.5, 0, 1). Both edges belong to the spin of the positive moments. The least direct gap within one spin is 1.60 eV, at a point near k = (0.33, 0, 0). Here k is in the reciprocal axes of the conventional cell."]}, "run_times": {"this_calculation": ["The learned potential PET-OMat, first guess at the structure, which DFT may not use (60 atoms): 10 s on 4 vCPUs (Intel Xeon).", "LDA single point, 43 runs (spin-polarised): from 11 s (60 atoms, 4 k-points, light settings) to 1.8 min (60 atoms, 32 k-points) on 16 vCPUs, summing to 19 min.", "LDA single point, 31 runs (60 atoms, 4 k-points, spin-polarised, light settings): 27 to 78 s each on 4 vCPUs, summing to 23 min.", "LDA relaxation (60 atoms, 8 k-points, spin-polarised, 8 steps): 83 s on 16 vCPUs (AMD EPYC).", "LDA single point with band energies, 2 runs (60 atoms, 32 k-points, spin-polarised): 6.3 min (bands at 78 k-points) and 8.2 min (bands at 30 k-points) on 16 vCPUs (Intel Xeon).", "Together these used 11 vCPU-hours."]}}